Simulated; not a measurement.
{"formula": "KNbCl6", "space_group": "C2/c", "property": "relaxed structure and formation energy", "method": {"name": "r²SCAN+rVV10", "program": "dft"}, "notes": ["A learned potential took the relaxation's first steps, and DFT finished it. No distortion of lower symmetry was looked for, except any that an order of spins or orbitals brings, so the crystal may be unstable against one.", "The hull is built from a list of measured and predicted phases of these elements, in the same method. Most of those were relaxed by a learned potential and then loosely by DFT, which in a few left the potential's cell as it was.", "In our tests the cohesive energies of 22 transition metals missed by 0.4 eV per atom on average, and a compound carries its elements' errors in proportion.", "A label such as Cl1 counts that element's sites, in the structure's order.", "The formation energy is relative to bcc K, bcc Nb and Cl₂ molecules.", "The gap of a halide in r²SCAN+rVV10 is typically 25 to 35% too narrow, by our tests."], "values": {"formation_energy_eV_per_atom": -1.798, "energy_above_hull_meV_per_atom": 0, "cohesive_energy_eV_per_atom": 3.74, "band_gap_eV": 2.43, "gap_is_direct": false, "least_direct_gap_eV": 2.44, "density_g_per_cm3": 2.77, "volume_Å3_per_atom": 25.85, "magnetic_order": "none", "dimensions_of_bonding": 3, "is_polar": false, "nearest_neighbours_Å": {"Nb–Cl": 2.36, "K–Cl": 3.42}, "neighbours": {"K": "12 Cl at 3.42 to 3.54 Å [KCl₁₂ anticuboctahedron]", "Nb": "6 Cl (4 at 2.36 and 2 at 2.37 Å) [NbCl₆ octahedron]", "Cl1": "1 Nb at 2.37 Å and 2 K at 3.49 and 3.54 Å", "Cl2": "1 Nb at 2.36 Å and 2 K at 3.42 and 3.49 Å", "Cl3": "1 Nb at 2.36 Å and 2 K at 3.44 and 3.48 Å"}, "lowest_mixture_of_other_formulas": [{"formula": "KNb2Cl11", "space_group": "P-1", "share_of_atoms": 0.875, "formation_energy_eV_per_atom": -1.703, "structure_is_from": "the Materials Project"}, {"formula": "KCl", "space_group": "Fm-3m", "share_of_atoms": 0.125, "formation_energy_eV_per_atom": -2.288, "structure_is_from": "the Materials Project"}], "energy_above_that_mixture_meV_per_atom": -22}, "structure": {"cell": {"a": 11.72, "b": 6.1, "c": 11.819, "beta": 101.79}, "sites": [["K", "4e", 0, 0.0901, 0.25], ["Nb", "4c", 0.25, 0.25, 0], ["Cl", "8f", 0.0759, 0.4049, 0.8934], ["Cl", "8f", 0.1447, 0.0662, 0.5319], ["Cl", "8f", 0.2135, 0.4081, 0.1717]], "relaxed_in": "r²SCAN+rVV10", "before_relaxation": {"source": "a guess, made by putting other elements into another crystal's structure, and relaxing or resizing it with learned potentials", "space_group": "C2/c", "cell": {"a": 11.894, "b": 6.287, "c": 11.995, "beta": 102.04}, "sites": [["K", "4e", 0, 0.0653, 0.25], ["Nb", "4c", 0.25, 0.25, 0], ["Cl", "8f", 0.0786, 0.4007, 0.894], ["Cl", "8f", 0.1462, 0.0613, 0.5259], ["Cl", "8f", 0.211, 0.3951, 0.17]]}}, "notes_on_the_results": {"notes": ["Another structure of this formula, one from the Materials Project in space group Pmn2_1, lies 23 meV per atom above the crystal.", "No moments survive from a start with parallel spins.", "The band gap is indirect, from a point near k = (0.15, 0.18, −0.38) to the zone-boundary point k = (0.5, 0.5, −0.5). The least direct gap lies at the zone-boundary point k = (0.5, 0.5, −0.5). Here k is in the reciprocal axes of the conventional cell."], "on_the_method": {"known_error": "On compounds with a large volume per atom in our tests, it missed measured formation enthalpies by 0.06 eV per atom and volumes by 1.7% on average. Its competing phases and elements may have used any of our builds. Put on one zero, their energies agreed within 0.13 meV per atom in nine of ten, but about one magnetic run in fifty ended in another state."}}, "run_times": {"relaxation_and_ground_state": ["The learned potential PET-MAD, first guess at the structure, which DFT may not use (16 atoms): 16 s on 4 vCPUs (AMD EPYC).", "r²SCAN+rVV10 single point, 2 runs (16 atoms): 9 s (98 k-points) and 10 s (24 k-points, spin-polarised) on 16 vCPUs (Intel Xeon).", "r²SCAN+rVV10 relaxation (16 atoms, 24 k-points, 7 steps): 8 s on 16 vCPUs (Intel Xeon).", "r²SCAN+rVV10 single point with band energies, 3 runs (16 atoms, 24 k-points): from 8 s (bands at 80 k-points) to 10 s (bands at 39 k-points) on 16 vCPUs, summing to 26 s.", "Together these used 15 vCPU-minutes."]}}